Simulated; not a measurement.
{"subject": "A step of wet etching: the Ge–H bond of Ge(GeH₃)₂(SiH₃)–H, attacked in water by HO₂⁻, as an oxidant, with 3 further water molecules", "context": "The cluster is a free molecule that stands for one site of SiGe, with no lattice to hold it. The etchant is met in the SC-1 clean. Clusters and etchants are crossed systematically, so this needn't be a workable etch, and one step's rate isn't a film's etch rate.", "cluster_smiles": "[SiH3][Ge:1]([GeH3])([GeH3])[H:2]", "etchant_smiles": "[O-:3][OH:4]", "numbered_atoms": "1 is the centre, 2 leaves it, and 3 or an atom like it attacks, and parts from 4. Protons on N, O, S and halogens are free to move, so the names are of the starting forms.", "total_charge": -1, "method": {"search": "A learned potential (OrbMol-v2), with a correction for the solvent that we fitted to DFT, searched at random for the complexes, intermediates and saddles, with protons passing directly or by way of the other molecules. It kept only paths on which the named etchant breaks the named bond, though a water may bind the centre too, and which leave the cluster's other bonds whole. So an attack by another of the molecules, on another bond or on a capping group may be faster. Most of that search ran on a quicker network that we taught to copy the potential, which then refined the lowest. All structures are closed shells, so no path by way of radicals, or of the solid's own electrons and holes, was searched.", "structures_and_vibrations": "B3LYP-D4 in PySCF, in a C-PCM continuum of water with SMD's radii (but at least 2 Å for metals), then converged the lowest candidates, followed each saddle downhill to both its ends by relaxations in short steps, and gave the vibrations, by differences of its forces. Its basis is def2-SVP on H to F, and def2-TZVP on heavier atoms without the main groups' f functions, with diffuse functions on N, chalcogens and halogens. Every structure, vibration and energy here is from DFT or beyond. ", "energies": "Final energies are single points by PySCF, in the def2-TZVPD basis with density fitting, in SMD's continuum of water at 25 °C, with SMD18's radii for Br and I and at least 2 Å for each metal. Elements past Kr have def2's scalar-relativistic core potentials, and there is no other relativity, no spin–orbit coupling and no counterpoise correction. The second continuum is C-PCM, with 1.2 times the van der Waals radii (1.32 Å for H, and at least 2.4 Å for metals) and no surface tensions. The values in a vacuum are on the same structures. There most ions with two or more negative charges don't bind their last electrons, which only the basis holds in. CCSD(T) is a composite estimate of its basis limit in a vacuum, with ωB97M-V's solvation energy added: Hartree–Fock in quadruple zeta, MP2's correlation extrapolated from triple and quadruple zeta (both by PySCF), and Psi4's DLPNO-CCSD(T) less its local MP2 in triple zeta, with its normal cut-offs, but for a tight one on pairs and looser ones on triples. The bases are jun-cc-pV(n+d)Z for H, B to F and Al to Cl, cc-pwCVnZ for the d block, and aug-cc-pwCVnZ less its highest diffuse shell for the heavier p block, with core potentials from Cu on. The d block's outer cores and the heavier p block's d shells are correlated, and other cores are frozen. On 14 small reactions of ours, the local approximation was 0.014 eV (0.6% of their mean size) from canonical CCSD(T) on average, and at most 0.04 eV (3%), and bound every complex a little too weakly.", "charges_and_bond_orders": "Charges, Wiberg's bond orders (both in intrinsic atomic orbitals) and frontier levels are ωB97M-V's in SMD. Atoms are numbered by their lines in that point's own structure, and angles are in degrees.", "free_energies": "A free energy adds to each method's energy the zero-point and thermal terms of a rigid rotor and harmonic oscillator, with Grimme's free-rotor entropy for soft modes, at 1 mol/L. Each state is the lowest arrangement that was found for it, with no symmetry number or entropy of conformers, so values are for one bond. Changes of conformer and of hydrogen bonds, the moves of protons away from an intermediate's centre or within the reactants' and products' complexes, and a metal's uptake of water are all taken to be fast.", "barriers_and_rates": "The barrier is the largest rise in free energy along the path, from the separate reactants, their complex, or any intermediate that is reached before that rise's top. B3LYP-D4, with estimated thermal terms, judges which minima off the path are so reached. But where such a minimum seemed deep enough to raise the barrier, and its way in lay within about 30 kJ/mol of that top, ωB97M-V at 25 °C settles it for all methods. Every method's barrier is along the path that is lowest by ωB97M-V, which needn't be its own lowest. Rates are Eyring's, with no tunnelling or recrossing. The continuum is that of pure water at 25 °C at every temperature, which is a rough stand-in for a hot or concentrated bath, and its own entropy is counted in the energy. Bringing molecules together costs a gas's entropy here, so a barrier from the separate reactants probably grows too fast with temperature, by roughly 15 kJ/mol in 100 K, and these rates give no reliable activation energy."}, "known_errors": "These calculations missed their check against measurements, in every method. On 31 measured rates of molecules in water, ωB97M-V's barriers are 13 kJ/mol (17%) off on average, which is over a hundredfold in rate. It orders 49 of 53 clearly different pairs of molecules' rates rightly, but its differences are about as far off as the measured ones are large. Against 19 etch rates of Si, Ge and their compounds, each taken as one site's barrier, it's 27 kJ/mol (30%) off, and orders only 16 of 21 clear pairs rightly, so it doesn't predict selectivities. Its 22 activation energies are 30 kJ/mol (51%) too low on average. No molecule tested an oxidation, fluoride's attack on Si, or any bond of Si or Ge but Si–O, and nothing tested HfO₂, ZrO₂, a low-k film or any III–V compound but AlN. For bonds of Ge, ωB97M-V rightly makes SiGe slower than Si in TMAH, but with a barrier 40 kJ/mol (46%) too high. That of Ge in H₂O₂ is 57 (83%) too high, which wrongly makes it slower than Si there, though it really etches far faster. In our oxidations by peroxides, ωB97M-V is on average 14 kJ/mol (about 12% of the barrier) above CCSD(T) at 100 highest saddles whose O–O is over 1.7 Å, by up to 49, but on average level with it at 292 shorter ones. So a barrier with a long O–O is probably too high, and its choice between two mechanisms with unlike O–O lengths is unreliable. The products' complex is the lowest oxidised form that was found, which may lie further steps beyond the last saddle. In our own tests, three new searches in place of the one, with an earlier and less thorough way of following them up, moved 102 barriers by 4 kJ/mol (6%) on average, 13 of them by over 10, and by at most 26. Converging and vibrating the structures again in a triple-zeta basis on every atom moved 21 smaller cases' barriers by 1.2 kJ/mol (1.4%) on average, and by at most 4. The forces leave out the grid's response. Adding it, on a finer grid, moved 34 structures' free energies by 0.3 kJ/mol on average (0.4% of a typical barrier), and by at most 3.", "separate_reactants": {"about": "The zero of every level is the cluster alone at 1 mol/L, and the etchant together with its waters at 1 mol/L, each in the continuum. The etchant's waters are arranged as in a further search, for forms with fewer hydrogen bonds, whose softer vibrations lower the free energy. ", "cluster": {"centre": "Ge2", "centre's_charge": -0.03, "centre's_neighbours": [{"atoms": "Ge2–H8", "group": "H, which leaves", "length_ang": 1.548, "bond_order": 0.96, "charge": -0.06}, {"atoms": "Ge2–Si1", "group": "SiH₃", "length_ang": 2.389, "bond_order": 1.0, "charge": 0.44, "angle_from_the_leaving_atom": 109}, {"atoms": "Ge2–Ge3", "group": "GeH₃", "length_ang": 2.439, "bond_order": 0.99, "charge": 0.28, "angle_from_the_leaving_atom": 109}, {"atoms": "Ge2–Ge4", "group": "GeH₃", "length_ang": 2.439, "bond_order": 0.99, "charge": 0.28, "angle_from_the_leaving_atom": 109}], "highest_filled_eV": -9.323, "lowest_empty_eV": 1.135}, "etchant_with_its_waters": {"molecules": "HO₂⁻ + 3 H₂O", "highest_filled_eV": -8.871, "imaginary_modes_counted_as_real_per_cm": ["54i"]}}, "mechanism": "oxidation in one step", "lowest_path_found": [{"point": "the reactants' complex", "molecules": "Ge₃SiH₁₀ + HO₂⁻ + 3 H₂O", "free_energy_at_25_C_kJ_per_mol": {"ωB97M-V": 26.2, "PBE0-D3(BJ)": 26.6, "r²SCAN-D4": 26.4, "LC-ωPBE-D3(BJ)": 27.5, "ωB97M-V in C-PCM": 40.4}, "energy_without_thermal_terms_by_ωB97M-V_kJ_per_mol": -28.9, "centre": "Ge2", "centre's_charge": -0.04, "centre's_neighbours": [{"atoms": "Ge2–H5", "group": "H, which leaves", "length_ang": 1.551, "bond_order": 0.96, "charge": -0.06}, {"atoms": "Ge2–Si1", "group": "SiH₃", "length_ang": 2.39, "bond_order": 0.99, "charge": 0.44, "angle_from_the_leaving_atom": 107}, {"atoms": "Ge2–Ge3", "group": "GeH₃", "length_ang": 2.439, "bond_order": 0.99, "charge": 0.29, "angle_from_the_leaving_atom": 107}, {"atoms": "Ge2–Ge4", "group": "GeH₃", "length_ang": 2.44, "bond_order": 0.99, "charge": 0.28, "angle_from_the_leaving_atom": 107}], "imaginary_modes_counted_as_real_per_cm": ["23i"]}, {"point": "saddle 1", "what": "Between the two ends of its descents, Ge2–O7 forms, H5–O7 forms, Ge2–H5 breaks and O6–O7 breaks.", "unstable_mode_per_cm": "734i", "that_mode_mostly_changes": ["H5–O7", "Ge2–H5", "O6–O7"], "free_energy_at_25_C_kJ_per_mol": {"ωB97M-V": 139.7, "PBE0-D3(BJ)": 114.6, "r²SCAN-D4": 78.7, "LC-ωPBE-D3(BJ)": 165.3, "ωB97M-V in C-PCM": 146.8}, "energy_without_thermal_terms_by_ωB97M-V_kJ_per_mol": 82.8, "centre": "Ge2", "centre's_charge": -0.01, "centre's_neighbours": [{"atoms": "Ge2–H5", "group": "H, which leaves", "length_ang": 1.662, "bond_order": 0.62, "charge": 0.09}, {"atoms": "Ge2–Si1", "group": "SiH₃", "length_ang": 2.394, "bond_order": 0.98, "charge": 0.45, "angle_from_the_leaving_atom": 105}, {"atoms": "Ge2–Ge3", "group": "GeH₃", "length_ang": 2.441, "bond_order": 0.98, "charge": 0.28, "angle_from_the_leaving_atom": 107}, {"atoms": "Ge2–Ge4", "group": "GeH₃", "length_ang": 2.438, "bond_order": 0.98, "charge": 0.28, "angle_from_the_leaving_atom": 110}, {"atoms": "Ge2–O7", "group": "O(O)", "length_ang": 2.88, "bond_order": 0.16, "charge": -0.62, "hydrogen_bonds_accepted": 2, "angle_from_the_leaving_atom": 11}], "other_changing_bonds": [{"atoms": "H5–O7", "length_ang": 1.283, "bond_order": 0.33}, {"atoms": "O6–O7", "length_ang": 1.79, "bond_order": 0.63}], "other_imaginary_modes_counted_as_real_per_cm": ["14i"]}, {"point": "the products' complex", "molecules": "Ge₃SiH₉O⁻ + 4 H₂O", "free_energy_at_25_C_kJ_per_mol": {"ωB97M-V": -314.4, "PBE0-D3(BJ)": -318.0, "r²SCAN-D4": -320.6, "LC-ωPBE-D3(BJ)": -315.0, "ωB97M-V in C-PCM": -312.3}, "energy_without_thermal_terms_by_ωB97M-V_kJ_per_mol": -387.9, "centre": "Ge2", "centre's_charge": 0.43, "centre's_neighbours": [{"atoms": "Ge2–H5", "group": "H(O), which leaves", "length_ang": 2.778, "bond_order": 0, "charge": 0.37}, {"atoms": "Ge2–Si1", "group": "SiH₃", "length_ang": 2.405, "bond_order": 0.95, "charge": 0.39}, {"atoms": "Ge2–Ge3", "group": "GeH₃", "length_ang": 2.453, "bond_order": 0.94, "charge": 0.23}, {"atoms": "Ge2–Ge4", "group": "GeH₃", "length_ang": 2.455, "bond_order": 0.94, "charge": 0.22}, {"atoms": "Ge2–O6", "group": "O", "length_ang": 1.79, "bond_order": 0.86, "charge": -0.95, "hydrogen_bonds_accepted": 2}]}], "barrier": {"at_25_C_kJ_per_mol": {"ωB97M-V": 139.7, "PBE0-D3(BJ)": 114.6, "r²SCAN-D4": 78.7, "LC-ωPBE-D3(BJ)": 165.3, "ωB97M-V in C-PCM": 146.8}, "range_over_the_methods_kJ_per_mol": 86.6, "that_range_as_percent_of_ωB97M-V's_barrier": 62, "by_ωB97M-V_it_runs": "from the separate reactants to saddle 1", "its_parts_by_ωB97M-V_kJ_per_mol": {"energy_in_a_vacuum": 47.5, "the_continuum": 35.3, "zero_point_energy": -0.2, "thermal_enthalpy": -0.6, "minus_T_times_entropy": 57.6}, "the_same_rise_by_the_structures'_B3LYP-D4_kJ_per_mol": 110.0}, "rates": [{"celsius": 25, "barrier_by_ωB97M-V_kJ_per_mol": 139.7, "log10_of_the_rate_per_second_with_1_mol_per_L_of_etchant": {"ωB97M-V": -11.7, "PBE0-D3(BJ)": -7.3, "r²SCAN-D4": -1.0, "LC-ωPBE-D3(BJ)": -16.2, "ωB97M-V in C-PCM": -12.9}, "log10_of_the_dilute_rate_constant_from_the_separate_reactants_by_ωB97M-V_L_per_mol_s": -11.7}, {"celsius": 80, "barrier_by_ωB97M-V_kJ_per_mol": 150.1, "log10_of_the_rate_per_second_with_1_mol_per_L_of_etchant": {"ωB97M-V": -9.3, "PBE0-D3(BJ)": -5.6, "r²SCAN-D4": -0.3, "LC-ωPBE-D3(BJ)": -13.1, "ωB97M-V in C-PCM": -10.4}}], "net_reaction": {"about": "That bond's reaction with the neutral reagent, between separate molecules in the continuum with no explicit water, each at 1 mol/L but for water, which is pure. The path's own products may differ from these, as by taking up water. Against eight measured equilibria, ωB97M-V's net reactions are 28 kJ/mol (109%) too favourable for the four in which HF replaces a borate's OH, and 6 (47%) off on average for the rest.", "smiles": "OO + [SiH3][GeH]([GeH3])[GeH3] >> O + [OH][Ge]([SiH3])([GeH3])[GeH3]", "free_energy_at_25_C_kJ_per_mol": {"ωB97M-V": -345.9, "PBE0-D3(BJ)": -341.3, "r²SCAN-D4": -343.0, "LC-ωPBE-D3(BJ)": -345.7, "CCSD(T)": -355.1, "ωB97M-V in C-PCM": -338.1}, "energy_without_thermal_terms_by_ωB97M-V_kJ_per_mol": -361.6}, "starts_in_the_search": 8545, "series": ["Ge–H, with SiH₃ or GeH₃ on the centre, in which what changes is the number of GeH₃ groups on the centre", "Ge(GeH₃)₂(SiH₃)–H with each etchant"], "structures_ang": {"the separate cluster": ["Si -0.802 1.005 1.896", "Ge -0.627 -0.116 -0.207", "Ge 0.534 1.290 -1.828", "Ge 0.560 -2.231 0.048", "H -1.515 0.162 2.893", "H -1.540 2.289 1.757", "H 0.556 1.301 2.423", "H -2.052 -0.408 -0.736", "H 0.637 0.581 -3.195", "H 1.963 1.597 -1.334", "H -0.204 2.631 -2.033", "H -0.168 -3.163 1.040", "H 0.675 -2.961 -1.307", "H 1.985 -1.978 0.582"], "the reactants' complex": ["Si -2.205 0.968 0.037", "Ge -1.541 -0.688 -1.553", "Ge 0.811 -0.629 -2.192", "Ge -2.135 -2.935 -0.812", "H -2.361 -0.415 -2.842", "O 1.564 0.879 1.202", "O 2.971 0.575 0.941", "O 1.081 2.925 -0.366", "O 0.543 -1.431 1.937", "O 1.597 2.050 3.560", "H -2.111 2.328 -0.554", "H -3.624 0.730 0.419", "H -1.378 0.921 1.267", "H 1.712 -1.204 -1.080", "H 1.288 0.802 -2.516", "H 1.018 -1.494 -3.455", "H -1.277 -3.367 0.396", "H -3.620 -3.006 -0.393", "H -1.904 -3.955 -1.947", "H 2.924 0.034 0.134", "H 1.253 2.126 0.227", "H 0.935 2.544 -1.244", "H 0.096 -1.799 1.161", "H 0.917 -0.547 1.628", "H 1.599 1.616 2.650", "H 1.847 2.970 3.396"], "saddle 1": ["Si -3.249 1.513 0.849", "Ge -1.116 0.432 0.954", "Ge 0.161 1.137 2.911", "Ge -1.315 -1.997 0.885", "H -0.288 0.983 -0.379", "O 1.737 1.275 -2.646", "O 0.624 0.958 -1.281", "O 2.933 -1.158 -2.654", "O 2.374 -0.562 0.099", "O -0.112 -1.281 -2.596", "H -4.092 1.103 2.004", "H -3.088 2.990 0.885", "H -3.959 1.146 -0.405", "H 0.740 2.553 2.704", "H 1.326 0.164 3.181", "H -0.747 1.164 4.160", "H -1.955 -2.496 2.199", "H 0.077 -2.648 0.750", "H -2.196 -2.460 -0.292", "H 2.283 1.931 -2.184", "H 2.912 -1.267 -1.683", "H 2.548 -0.245 -2.747", "H 1.821 -1.208 0.562", "H 1.717 0.020 -0.385", "H 0.082 -0.441 -2.093", "H 0.781 -1.607 -2.799"], "the products' complex": ["Si 0.774 -3.006 -0.032", "Ge 0.729 -0.602 0.015", "Ge 2.342 0.255 1.654", "Ge 1.290 0.308 -2.195", "H -0.865 1.398 1.098", "O -0.912 -0.054 0.471", "O -0.864 2.354 1.452", "O -2.370 0.531 -1.607", "O -1.791 3.222 -1.052", "O -2.358 -1.839 1.707", "H 2.081 -3.490 -0.556", "H 0.586 -3.582 1.328", "H -0.302 -3.538 -0.912", "H 2.307 1.801 1.704", "H 2.028 -0.260 3.078", "H 3.787 -0.170 1.309", "H 0.298 -0.180 -3.278", "H 1.239 1.852 -2.184", "H 2.710 -0.113 -2.639", "H -1.429 3.046 -0.154", "H -1.898 0.190 -2.381", "H -1.795 0.259 -0.811", "H 0.070 2.552 1.620", "H -2.028 2.321 -1.368", "H -1.852 -2.108 2.486", "H -1.777 -1.146 1.248"]}, "run_times": ["search by a learned potential (OrbMol-v2) plus a model of solvation (26 atoms): 743 s on 32 vCPUs (AMD EPYC).", "convergence of saddles, with the descents to their ends, by B3LYP-D4 in C-PCM water, in PySCF (26 atoms): 939 s on 8 vCPUs (AMD EPYC).", "relaxation of the lowest candidates by B3LYP-D4 in C-PCM water, in PySCF, 3 runs (15 to 26 atoms): 194 to 522 s each on 8 vCPUs (AMD EPYC, Intel Xeon).", "vibrations by B3LYP-D4 in C-PCM water, in PySCF, 3 runs (26 atoms): 480 to 797 s each on 32 vCPUs (AMD EPYC, Intel Xeon).", "search by a learned potential (OrbMol-v2) plus a model of solvation, 3 runs (12 to 15 atoms): 20 to 329 s each on 16 vCPUs (AMD EPYC).", "relaxation of the lowest candidates by B3LYP-D4 in C-PCM water, in PySCF, 4 runs (3 to 14 atoms): 17 to 139 s each on 4 vCPUs (AMD EPYC).", "vibrations by B3LYP-D4 in C-PCM water, in PySCF, 2 runs (14 to 15 atoms): 206 to 209 s each on 16 vCPUs (AMD EPYC, Intel Xeon).", "vibrations by B3LYP-D4 in C-PCM water, in PySCF, 3 runs (3 to 12 atoms): 7 to 170 s each on 4 vCPUs (AMD EPYC).", "search by a learned potential (OrbMol-v2) plus a model of solvation, 2 runs (3 to 4 atoms): 10 to 60 s each on 4 vCPUs (AMD EPYC).", "def2-TZVPD single points in PySCF, in four functionals in SMD water, and in ωB97M-V also in C-PCM and a vacuum, 8 runs (3 to 26 atoms): 18 to 1,176 s each on 4 vCPUs (AMD EPYC, Intel Xeon)."]}